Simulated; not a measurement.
{"what": "The passage of one Re atom through monolayer 1H-WS₂ with one W vacancy.", "series": ["Metals through monolayer 1H-WS₂ with one W vacancy (the metal changes)", "Re through openings in monolayer 1H-WS₂ (the opening changes)", "Re through sheets with one metal vacancy (the sheet changes)"], "method": "Plane-wave PAW DFT in our DFT code, with a smooth cutoff about 420 eV, Gaussian smearing of 0.01 eV, a dipole correction and a search for lower electronic states at each minimum and top. Structures, and every value that names no other method, are from r²SCAN+rVV10 on Γ alone, at its own lattice constant. The values of HSE06+rVV10, rev-vdW-DF2, RPBE are single points at those structures, and not their own minima or saddles. HSE06's rVV10 has our DFT code's own fitted damping. RPBE has no dispersion. Each value under energies includes the change that r²SCAN+rVV10 gave on a Γ-centred 3×3 k-mesh. The periodic cell is neutral, with one guest, and the sheet free-standing, with no substrate, metal film or field. Energies are static, with no zero-point or thermal terms, and with collinear spin and no spin–orbit coupling.", "search": "The learned potential PET-MAD-S 1.6 proposed the structures: it dropped the atom on up to ten spots of each face (or of one, where they're alike) and put it at 16 random places in the sheet, all within 2.4 Å of the defect's middle. The minima and tops given here were then relaxed in r²SCAN+rVV10, with every atom free and the cell fixed, the tops by a climbing elastic band. The atom was also dropped into the widest channel in r²SCAN+rVV10 itself. The path is the lowest over all those hops, which may be joined through copies by symmetry. Hops that looked far lower than the highest weren't climbed. No path was tried on which the atom stays behind in place of one of the sheet's, so a lower route may exist.", "lab_check": "The barriers are unchecked, as we found no measured one for a metal's passage through a known opening. Against related measurements, mostly on supported sheets or bulk crystals, r²SCAN+rVV10 missed two of our marks. Taking a top under the free atom's energy plus 0.3 eV as passable, it gave 4 of 5 reported outcomes (3 of them inferred with DFT's help), but not the only one that was blocked, Au at bilayer silica. For K on graphene it gave a binding 46% (0.46 eV) stronger, and a height just over 7% lower, than those on graphite, against marks of 25% and 7%. It met our marks on 6 bond lengths in graphene's holes (1.2% off on average; 4 are EXAFS fits of N-doped carbon powders) and on adatoms' sites and magnetism (5 of 6 right, but not Co's site).", "known_errors": "The search can miss a lower path or minimum. A second one, with other random starts and twice the effort, moved 5 of 58 random cases' barriers by over 0.1 eV: one down by 0.4 eV (53%), and four up by 8 to 14%. Another learned potential led DFT to a barrier over 0.1 eV lower in 2 of 27 (by 4 to 5%), and to such a deeper minimum in 1 of 28 (by 7% of its binding). Cells about twice as large moved 10 barriers by 0.05 eV on average (1.5% of their mean, but 45% of the smallest), and their binding energies by up to 7%, though the cases that depend most on the k-mesh weren't among them. In 4 cases VASP, on the same structures, differed by up to 0.02 eV in the barrier (at most 8%) and up to 0.13 eV in the binding energy (29% of that one).", "definitions": "A minimum counts if the guest has pulled none of the sheet's atoms from its place and lies within 3.2 Å of the defect's axis, or else only where no other was found. A landing is the lowest such one that an atom dropped from that side relaxed into, which can lie within the sheet, or at which the proposed paths stopped at over 2.1 Å from the middle on that side, if the way from there has the same top. A barrier is the path's top over that landing, so it leaves out the energy to get away again afterwards. The binding energy is the free atom's and the empty sheet's, less that of the deepest minimum that counts, which needn't lie on the path. A height is over the sheet's middle plane, as that lies about the atom. The solid metal is hcp Re.", "empty_sheet": {"cell": "W26S54", "unstrained_lattice_constant_A": 3.17, "faces_are_alike": true, "widest_straight_channel_radius_to_the_nuclei_A": 1.91, "cell_moment_muB": {"r²SCAN+rVV10": 0.0, "HSE06+rVV10": 0.0, "rev-vdW-DF2": 0.0, "RPBE": 0.0}, "highest_filled_and_lowest_empty_level_from_the_upper_vacuum_eV": {"r²SCAN+rVV10": [-5.85, -5.22], "HSE06+rVV10": [-6.18, -5.13]}, "about": "This is the lowest form that was found from starts near the plain cut. One whose atoms have hopped to other sites could be lower.", "largest_move_as_the_opening_relaxed_A": 0.09}, "free_atom_moment_muB": {"r²SCAN+rVV10": 5.0, "HSE06+rVV10": 5.0, "rev-vdW-DF2": 5.0, "RPBE": 5.0}, "outcome": "From above the atom relaxes as far as it does from below, so no barrier was found on the way in. What holds it back is the depth of its minimum. In r²SCAN+rVV10 the opening holds the atom 11.7 eV more tightly than the perfect sheet does, so getting away costs more than passing.", "energies": {"barrier_from_above_eV": {"r²SCAN+rVV10": 0.0}, "binding_energy_eV": {"r²SCAN+rVV10": 12.82, "HSE06+rVV10": 13.22, "rev-vdW-DF2": 12.65, "RPBE": 11.42}, "deepest_minimum_over_the_solid_metal_eV": {"r²SCAN+rVV10": -4.86}, "deepest_minimum_over_an_adatom_on_the_perfect_sheet_eV": {"r²SCAN+rVV10": -11.67, "HSE06+rVV10": -12.39, "rev-vdW-DF2": -11.3, "RPBE": -10.98}}, "agreement": {"binding_energy": "The 4 functionals span 1.80 eV (14% of r²SCAN+rVV10's value), and agree on the sign."}, "landing_from_above": {"height_A": -0.0, "nearest_neighbours_A": {"S": [2.38, 2.38, 2.38, 2.38, 2.38, 2.38], "W": [3.18, 3.18, 3.19, 3.19, 3.19, 3.19]}, "guest_hirshfeld_moment_muB": 0.28, "guest_bader_charge_e": 1.04, "largest_move_of_a_sheet_atom_A": 0.1, "cell_moment_muB": {"r²SCAN+rVV10": 1.0, "HSE06+rVV10": 1.0, "rev-vdW-DF2": 1.0, "RPBE": 1.0}, "about_the_moments": "On the finer k-mesh r²SCAN+rVV10 gives the cell 0.78 μB, so these moments, and the splitting of any levels, come partly from the coarser one.", "highest_filled_and_lowest_empty_level_from_the_upper_vacuum_eV": {"r²SCAN+rVV10": [-4.29, -4.06], "HSE06+rVV10": [-4.43, -3.91]}}, "structures": {"about": "Cartesian positions in Å, from r²SCAN+rVV10, of the guest and of 24 of the sheet's atoms about its way.", "cell": [[14.265, 8.236, 0.0], [-14.265, 8.236, 0.0], [0.0, 0.0, 17.0]], "empty": ["W 3.18 -0.07 0.00", "S 4.80 -0.94 -1.56", "S -3.12 1.80 1.54", "S -3.12 1.80 -1.54", "S 1.66 -0.96 1.56", "S 1.66 -0.96 -1.56", "W -1.53 2.79 0.00", "S 0.00 1.92 1.56", "S 0.00 1.91 -1.56", "W 1.53 2.79 0.00", "S 3.12 1.80 1.54", "S 3.12 1.80 -1.54", "W -1.65 -2.72 0.00", "S 0.00 -3.61 1.54", "S 0.00 -3.61 -1.54", "W 1.65 -2.72 0.00", "S 3.21 -3.69 1.56", "S 3.21 -3.69 -1.56", "S -3.21 -3.69 1.56", "S -3.21 -3.69 -1.56", "S -4.80 -0.94 1.56", "W -3.18 -0.07 0.00", "S -1.66 -0.96 1.56", "S -1.66 -0.96 -1.56"], "landing_from_above": ["Re 0.00 0.00 0.00", "W 3.19 0.01 0.00", "S 4.76 -0.92 -1.56", "S -3.17 1.83 1.57", "S -3.17 1.83 -1.57", "S 1.58 -0.91 1.54", "S 1.58 -0.91 -1.54", "W -1.60 2.75 0.00", "S 0.00 1.82 1.54", "S 0.00 1.82 -1.54", "W 1.60 2.75 0.00", "S 3.17 1.83 1.57", "S 3.17 1.83 -1.57", "W -1.58 -2.76 0.00", "S 0.00 -3.66 1.57", "S 0.00 -3.66 -1.57", "W 1.58 -2.76 0.00", "S 3.17 -3.66 1.56", "S 3.17 -3.66 -1.56", "S -3.17 -3.66 1.56", "S -3.17 -3.66 -1.56", "S -4.76 -0.92 1.56", "W -3.19 0.01 0.00", "S -1.58 -0.91 1.54", "S -1.58 -0.91 -1.54"]}, "run_times": ["relaxation with r²SCAN+rVV10 in our DFT code (3 atoms): 5 s on 8 vCPUs (AMD EPYC).", "starting structures, relaxed by the learned potential PET-MAD-S 1.6 (80 atoms): 46 s on 4 vCPUs (AMD EPYC).", "r²SCAN+rVV10 relaxations in our DFT code, with searches for lower electronic states, 25 runs (80 to 81 atoms): 65 to 1,087 s each on 16 vCPUs (AMD EPYC, Intel Xeon).", "a search for resting places and paths, by the learned potential PET-MAD-S 1.6 (81 atoms): 357 s on 8 vCPUs (AMD EPYC).", "single points in our DFT code, with searches for lower electronic states, by r²SCAN+rVV10, rev-vdW-DF2, RPBE, 3 runs (1 to 81 atoms): 47 to 635 s each on 16 vCPUs (AMD EPYC).", "HSE06+rVV10 single point in our DFT code, started from r²SCAN+rVV10's, with searches for lower electronic states (81 atoms): 27 s on one H100.", "HSE06+rVV10 single point in our DFT code, started from r²SCAN+rVV10's, with searches for lower electronic states, 2 runs (1 to 80 atoms): 14 to 36 s each on one H200.", "r²SCAN+rVV10 relaxation of the solid metal in our DFT code (2 atoms): 32 s on 8 vCPUs (AMD EPYC)."]}